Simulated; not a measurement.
{"step": "TaCpN(CO)* → TaCpN* + CO*", "abbreviations": {"Cp": "cyclopentadienyl, C5H5"}, "face": "ε-TaN(10-11)", "about": "Part of a network of reactions for the thermal atomic layer deposition of TaN on itself. The slab was cut from the crystal at rev-vdW-DF2's lattice (a = 5.210, c = 2.913 Å), and is 9.2 Å thick, with its lowest 58% of atoms held and N outermost. In rev-vdW-DF2 it had the lowest surface energy of 12 endings with the film's own formula, of 4 low-index faces that aren't polar, each in its smallest cell. In rev-vdW-DF2's tests of this slab with Cl, CO and an adatom, a finer k-mesh than the energies' moved an energy of adsorption by up to 0.02 eV (0.7%), a wider cell (where the site was the same) by 0.006 eV (0.3%), and more held layers by 0.03 eV (1.1%), where the percentages are of those energies' mean size. Vibrations are taken on a rigid slab, so by the reduced mass the stretch of a bond to one of its N, other than H's, can be a quarter or more too low. The film is taken to be this form of the crystal, though it may grow in another, or be amorphous.", "method": "Plane-wave PAW DFT in our DFT code. rev-vdW-DF2 made the structures and vibrations, from starts that learned potentials proposed, and r²SCAN+rVV10, optB88-vdW and RPBE are single points on those structures. optB88-vdW is close kin to rev-vdW-DF2, so their agreement shows little, and RPBE has no dispersion, so it binds large fragments too weakly. A star marks what is adsorbed. Each fragment is alone in its cell on a clean face, where a film that grows is crowded and rough. Energies are electronic, with no zero-point energy unless they say so. The slab is Ta48N48, with its lowest 56 atoms held, in a cell of 1.12 nm² by 27.5 Å, with a dipole correction. Its k-mesh is 2×2 shifted for structures and 3×3 shifted for energies, which are extrapolated from a Gaussian smearing of 0.2 eV. Each energy had a search for lower electronic states. rev-vdW-DF2's also tested for a magnet, and the other methods have spin only where it found one. Wavenumbers are with the slab held still, so by the reduced mass the stretch of a bond to one of its atoms is too low, by up to about half where that atom is much the lighter. Reactants and products are each at their lowest found, and apart, from runs that aren't among those timed here. Atoms count as bonded within 1.22 times the sum of their covalent radii plus 0.1 Å, and hollows of different stacking aren't told apart.", "search": "The learned potential PET-MAD began 18 scans and 40 guesses with the bonds half made, and refined the lowest, which it also tried at 24 other places. Another learned potential climbed from 32 copies of the lowest tops. DFT tried 2 of the lowest paths, and a lower one may exist. Moves between sites and conformers are taken to be faster than the step. One calculator jumped between all these structures, which is the likely cause of any warning on its trajectory's energy.", "known_errors": ["Against 15 barriers of small molecules on Ru, Rh, Ir and NiAl, derived from measurements (three are those of functionals that match molecular beams, one of them RPBE), the mean absolute error was 0.41 eV (46% of the mean size) in rev-vdW-DF2, 0.50 (55%) in r²SCAN+rVV10, 0.35 (39%) in optB88-vdW and 0.16 (18%) in RPBE. On average rev-vdW-DF2 put the 7 from the gas 0.56 eV (77%) too low, the 5 splittings on the surface 0.29 eV (31%) too low and the 3 recombinations 0.28 eV (22%) too high. In rev-vdW-DF2, 29 differences between them of over 0.2 eV (0.87 on average) were 58% off, and 86% had the right sign. So rev-vdW-DF2 missed our pass mark (0.2 eV and 25%, with differences under 50% off and 85% right in sign). RPBE met it. Trends between faces are barely tested. No measured case had a halogen, a precursor or a large ligand, or was on Mo or a silicide.", "In all 26 whole reactions that were checked against tabulated enthalpies (of metal halides, carbonyls and RuO₄), all four methods put the way from the gaseous precursor to the film too far uphill, by a mean 1.6 to 1.9 eV a molecule (47% to 57% of the mean size). Their spread doesn't show this error, and how it's shared among the steps is unknown.", "A random 162 steps were searched again on PET-MAD alone, about three times as hard and from another seed. In rev-vdW-DF2 its top was over 0.1 eV lower (about 14% of a typical barrier) in 24, and that much higher in 11. Only 10 of the lower ones were converged saddles that lead to the products, and those were at most 0.5 eV lower.", "As a test of the program alone, VASP made r²SCAN+rVV10 single points on the same structures for 1099 steps of smaller fragments without spin. Its barriers differed from our DFT code's by a mean 0.004 eV (0.6% of their mean size), and by at most 0.03."], "outcome": "The top is a saddle that was converged on DFT's forces, with a negative curvature along its mode. DFT relaxations from its two sides gave the structures before and after it. Those could stop at 0.05 eV/Å, so either may be a shelf and no true minimum. The Ta–C distance is already 2.83 Å in the minimum before this saddle, which is past what counts as a bond. DFT also followed that first stretch, and its top lies 0.17 eV lower in rev-vdW-DF2.", "top_above_the_reactants_eV": {"rev-vdW-DF2": 0.59, "r²SCAN+rVV10": 0.68, "optB88-vdW": 0.56, "RPBE": 0.6, "range": "0.12 eV, 20% of their mean size (0.12 eV without RPBE)"}, "reaction_energy_eV": {"rev-vdW-DF2": 0.02, "r²SCAN+rVV10": 0.11, "optB88-vdW": 0.07, "RPBE": 0.26, "range": "0.24 eV, 209% of their mean size (0.09 eV without RPBE)", "signs": "too near zero to tell"}, "rates": {"about": "By transition-state theory, at kT/h over the highest in free energy of the top and the two sides, with no tunnelling, diffusion or count of equivalent paths. Where two fragments meet, a constant is per site, and is to be multiplied by both coverages. The adsorbate's atoms vibrate harmonically on a rigid slab, with imaginary modes and those under 50 cm⁻¹ raised to that, which understates the entropy of what is loosely bound.", "°C": [200, 300, 400], "forward": {"rev-vdW-DF2_zero_point_change_to_the_top_eV": -0.04, "rev-vdW-DF2_prefactor_over_the_top_at_300_°C_per_s": "6.1e+12", "log10_rate_constant_per_s": {"rev-vdW-DF2": [6.9, 7.9, 8.7], "r²SCAN+rVV10": [5.9, 7.2, 8.0], "optB88-vdW": [7.2, 8.2, 8.9], "RPBE": [6.7, 7.8, 8.6], "range": [1.3, 1.0, 0.9], "range_without_RPBE": [1.3, 1.0, 0.9]}}, "backward": {"rev-vdW-DF2_zero_point_change_to_the_top_eV": 0.01, "rev-vdW-DF2_prefactor_over_the_top_at_300_°C_per_s": "7.6e+12", "log10_rate_constant_per_s": {"rev-vdW-DF2": [6.7, 7.8, 8.6], "r²SCAN+rVV10": [6.7, 7.8, 8.6], "optB88-vdW": [7.5, 8.4, 9.1], "RPBE": [9.1, 9.8, 10.3], "range": [2.4, 2.0, 1.7], "range_without_RPBE": [0.8, 0.6, 0.5]}}}, "in_rev-vdW-DF2": {"apart": {"TaCpN(CO)*": "Ta to 2 N and 4 Ta; C to 2 Ta; O to 1 Ta; N to 2 Ta", "TaCpN*": "Ta to 2 N and 4 Ta; C to 1 Ta; N to 2 Ta", "CO*": "C to 3 Ta; O to 2 Ta"}, "along_the_path": {"before": {"eV_against_the_top_on_the_structures_mesh": -0.29, "parting_Ta1–C12_Å": 2.83, "bonded": "Ta to 2 N and 3 Ta; C to 2 Ta; O to 1 Ta; N to 2 Ta"}, "top": {"eV_against_the_top_on_the_structures_mesh": 0.0, "parting_Ta1–C12_Å": 3.38, "bonded": "Ta to 2 N and 3 Ta; C to 3 Ta; O to 1 Ta; N to 2 Ta"}, "after": {"eV_against_the_top_on_the_structures_mesh": -0.34, "parting_Ta1–C12_Å": 4.2, "bonded": "Ta to 2 N and 4 Ta; C to 2 Ta; O to 1 Ta; N to 2 Ta"}}, "at_the_top": {"bonds_to_the_slab_Å": {"Ta1–N(s)": [2.03, 2.13], "Ta1–Ta(s)": [2.94, 2.95, 2.98], "C12–Ta(s)": [2.11, 2.25, 2.51], "O13–Ta(s)": [2.15], "N14–Ta(s)": [2.15, 2.18]}, "own_bonds_Å": {"Ta1–C2": 2.43, "Ta1–C4": 2.46, "C2–C4": 1.42, "Ta1–C6": 2.46, "C4–C6": 1.42, "Ta1–C8": 2.46, "C6–C8": 1.43, "Ta1–C10": 2.44, "C2–C10": 1.43, "C8–C10": 1.42, "C12–O13": 1.31, "Ta1–N14": 1.93}, "bader_charge_e": -1.1, "bader_charges_e": {"Ta1": 2.01, "C2": -0.17, "C4": -0.14, "C6": -0.17, "C8": -0.18, "C10": -0.14, "C12": -0.23, "O13": -1.08, "N14": -1.4}, "work_function_eV": {"clean": 4.28, "with_it": 3.98}, "d_band_centre_of_the_bonded_atoms_when_clean_eV": 0.92, "largest_move_of_a_slab_atom_Å": 0.17, "wavenumbers_cm-1": "185i 57 67 78 120 147 158 192 251 279 289 304 369 382 458 566 596 604 626 806 807 819 829 833 892 904 997 1004 1045 1054 1111 1191 1243 1341 1352 1412 1420 3125 3129 3137 3153 3168", "structure_Å": "Ta1 0.00 0.00 1.11; C2 -0.26 -0.28 3.51; H3 -0.50 -1.27 3.89; C4 -1.19 0.72 3.13; H5 -2.28 0.64 3.16; C6 -0.47 1.85 2.66; H7 -0.90 2.77 2.28; C8 0.93 1.55 2.77; H9 1.75 2.22 2.50; C10 1.05 0.24 3.29; H11 1.98 -0.30 3.46; C12 -3.12 1.18 0.53; O13 -3.29 2.09 1.46; N14 1.45 -1.18 0.63; Ta(s) -1.84 0.47 -1.18; Ta(s) 0.26 -2.21 -0.83; N(s) 0.23 1.08 -0.71; Ta(s) 2.42 0.41 -0.50; N(s) -1.32 -1.22 0.16; Ta(s) -5.12 0.46 -0.81; Ta(s) -3.10 3.05 -0.45"}}, "run_times": ["a search for a fragment's poses with the learned potential PET-MAD (110 atoms): 804 s on 16 vCPUs (AMD EPYC).", "a search for a step's saddles with the learned potential PET-MAD (110 atoms): 2,003 s on 16 vCPUs (AMD EPYC).", "rev-vdW-DF2 search for a saddle and its ends in our DFT code, with the learned potential PET-MAD choosing the steps, 2 runs (110 atoms): 1,557 to 2,455 s each on 16 vCPUs (AMD EPYC).", "rev-vdW-DF2 relaxation of a slab in our DFT code (96 atoms): 72 s on 16 vCPUs (AMD EPYC).", "rev-vdW-DF2 single point on a slab in our DFT code, with a search for lower electronic states, 3 runs (96 to 110 atoms): 88 to 674 s each on 16 vCPUs (AMD EPYC, Intel Xeon).", "r²SCAN+rVV10 single point on a slab in our DFT code, with a search for lower electronic states, 2 runs (96 to 110 atoms): 280 to 865 s each on 16 vCPUs (AMD EPYC, Intel Xeon).", "optB88-vdW single point on a slab in our DFT code, with a search for lower electronic states, 2 runs (96 to 110 atoms): 127 to 130 s each on 16 vCPUs (AMD EPYC, Intel Xeon).", "RPBE single point on a slab in our DFT code, with a search for lower electronic states, 2 runs (96 to 110 atoms): 103 to 144 s each on 16 vCPUs (AMD EPYC, Intel Xeon).", "searches for saddles and their ends with a learned potential, and not DFT (110 atoms): 9 s on one shared H100.", "rev-vdW-DF2 force constants of an adsorbate by finite differences in our DFT code, 3 runs (110 atoms): 792 to 1,291 s each on 16 vCPUs (AMD EPYC)."]}